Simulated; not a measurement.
{"formula": "RhGe", "space_group": "Pnma", "property": "relaxed structure and ground state", "method": {"name": "PBE", "program": "VASP 6.6.1", "in_general": "The crystal is relaxed with density functional theory in VASP, a plane-wave PAW code, using PBE, a GGA functional, with spin. DFT starts from a learned potential's guess (PET-MAD or PET-OMat) where that lies near the starting structure, and from the starting structure too where the guess goes far. A few collinear magnetic orders are tried wherever a moment survives, and the relaxation keeps the starting symmetry unless such an order lowers it. All this is at 0 K, for perfectly ordered crystals, without zero-point energy, spin–orbit coupling, a Hubbard U or long-range dispersion forces. VASP gives the energies, forces and stresses, and our own optimiser moves the atoms and the cell, with the stress corrected for the finite cutoff."}, "values": {"volume_Å3_per_atom": 15.49, "density_g_per_cm3": 9.41, "formation_energy_eV_per_atom": -0.531, "band_gap_eV": 0.0, "magnetic_order": "none"}, "structure": {"cell": {"a": 5.72, "b": 3.334, "c": 6.496}, "sites": [["Rh", "4c", 0.005, 0.25, 0.203], ["Ge", "4c", 0.1931, 0.25, 0.565]], "relaxed_in": "PBE", "starting_structure": "a measured one from the Crystallography Open Database", "before_relaxation": {"space_group": "Pnma", "cell": {"a": 5.7, "b": 3.25, "c": 6.48}, "sites": [["Rh", "4c", 0.007, 0.25, 0.202], ["Ge", "4c", 0.191, 0.25, 0.564]]}}, "measured": ["Measured at an unlisted temperature: a = 5.700 Å, b = 3.250 Å and c = 6.480 Å (Wyckoff, Crystal Structures, volume 1, 1963; COD 9008941). The relaxed volume is 3.2% larger. In the measured cell, the relaxed fractional coordinates put every atom within 0.02 Å of its measured place."], "notes_on_the_results": {"notes": ["Relaxed RhGe: space group Pnma, 8 atoms in the primitive cell, 15.49 Å³ per atom, 9.41 g/cm³", "Neighbours: Rh has 6 Ge at 2.49 to 2.59 Å and 4 Rh (2 at 2.92 and 2 at 3.12 Å). Ge has 6 Rh at 2.49 to 2.59 Å and 2 Ge at 2.89 Å.", "Formation energy: −0.531 eV per atom, from fcc Rh (space group Fm-3m) and Ge (space group Fd-3m).", "Magnetism: no moments. No lower state came from starting with parallel spins.", "Band gap (PBE): none, so it is a metal. The density of states at the Fermi level, averaged over about 0.1 eV, is 0.51 per eV per atom."]}, "run_times": {"this_calculation": ["VASP, PBE single point, 4 runs (8 atoms): from 32 s (54 k-points, spin-polarised, light settings) to 2.2 min (360 k-points) on 16 vCPUs, summing to 5.5 min.", "The learned potential PET-OMat, finite-difference Hessian to precondition DFT's relaxation (8 atoms): 10 s on 4 vCPUs (Intel Xeon).", "VASP, PBE relaxation (8 atoms, 168 k-points, 5 steps): 2.7 min on 16 vCPUs (AMD EPYC).", "VASP, PBE single point with band energies (8 atoms, 360 k-points, bands at 186 k-points): 3.9 min on 16 vCPUs (Intel Xeon).", "Together these used 3.2 vCPU-hours."]}}